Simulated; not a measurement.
{"formula": "MoCrIr2", "space_group": "Pmm2", "property": "plasma frequency and Fermi velocity", "method": {"name": "r²SCAN", "program": "The DFT code and BoltzTraP2 26.3.1", "known_error": "In our tests on 28 metals, its plasma frequencies missed the measured ones by 13% in the median and were mostly too high, most of all in the magnets Fe and FeSn, at 1.7 and 2.6 times the measured."}, "notes": ["BoltzTraP2 interpolated the bands from 828 irreducible k-points. The sums over the Fermi surface are at 300 K, without spin–orbit coupling. The plasma frequency is Drude's, unscreened. All electrons are taken to have one mean free path λ, which isn't calculated. Correlations that make electrons heavier are left out.", "These are the figures of the magnetic order that is given, and can change much with that order.", "The remaining notes are on the crystal's structure and ground state.", "r²SCAN puts the magnetic metals Cr, Fe and Co too low in energy beside many of their compounds, so one that has been made can seem unstable, most of all where that element is among its competing phases.", "r²SCAN can give a metal moments that are too large, or that the real one lacks, and can choose the wrong order."], "values": {"plasma_frequency_eV": 4.69, "rms_fermi_velocity_1e5_m_per_s": 4.6, "resistivity_times_mean_free_path_1e-16_ohm_m2": 11.1, "lowest_plasma_frequency_eV": 3.15, "highest_plasma_frequency_eV": 5.37, "resistivity_times_mean_free_path_along_best_axis_1e-16_ohm_m2": 8.21, "resistivity_times_mean_free_path_along_worst_axis_1e-16_ohm_m2": 22.8}, "structure": {"cell": {"a": 2.743, "b": 4.382, "c": 4.727}, "sites": [["Mo", "1a", 0, 0, 0], ["Cr", "1b", 0, 0.5, 0.3492], ["Ir", "1c", 0.5, 0, 0.4838], ["Ir", "1d", 0.5, 0.5, 0.8415]], "relaxed_in": "r²SCAN", "starting_structure": "a calculated one from the Open Quantum Materials Database"}, "ground_state": {"method": "r²SCAN", "program": "dft", "energy_above_hull_meV_per_atom": 5, "magnetic_order": "antiferromagnetic"}, "notes_on_the_results": {"notes": ["The plasma frequency is 5.37 eV along a, 5.23 along c and 3.15 along b, with a root mean square of 4.69. On their own k-mesh, these sums have 0.56 states per eV and atom at the Fermi level.", "The resistivity times λ is 8.21 × 10⁻¹⁶ Ω m² along a, 9.63 along c and 22.8 along b, with a harmonic mean of 11.1."]}, "run_times": {"this_property": ["r²SCAN single point with band energies, 6 runs (8 atoms, 768 k-points, spin-polarised): from 21 s (bands at 125 k-points) to 41 s (bands at 320 k-points) on 16 vCPUs (AMD EPYC), summing to 3.4 min.", "BoltzTraP2, band interpolation and Boltzmann transport, 3 runs (8 atoms, 12 bands): from 9 s (125 irreducible k-points) to 10 s (828 irreducible k-points) on 4 vCPUs (AMD EPYC), summing to 29 s.", "Together these used 57 vCPU-minutes."]}}